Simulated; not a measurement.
{"formula": "Ce7Ni3", "space_group": "P6_3mc", "property": "relaxed structure and ground state", "method": {"name": "r²SCAN+D4", "program": "dft", "in_general": "The crystal is relaxed with density functional theory in a plane-wave PAW code, using r²SCAN+D4, with spin. That is r²SCAN, a meta-GGA functional, with the D4 correction for dispersion forces. DFT starts from a learned potential's guess (PET-MAD or PET-OMat) where that lies near the starting structure, and from the starting structure too where the guess goes far. A few collinear magnetic orders are tried wherever a moment survives, and the relaxation keeps the starting symmetry unless such an order lowers it. All this is at 0 K, for perfectly ordered crystals, without zero-point energy, spin–orbit coupling or a Hubbard U. D4 adds an attraction between pairs of atoms, whose strength goes by their elements, their numbers of neighbours and their estimated charges, and a term for triples. For many elements the pairs' strength can change abruptly with the number of neighbours, which put steps of up to 40 meV per atom in the energies of their measured crystals as we scaled the cells. Such steps turned up with Be, Na, Mg, K, Ca, Cr, Mn, Fe, Co, Ni, Rb, Sr, Tc, Ru, Pd, In, Sn, Cs, Ba, Eu, Re, Os, Tl and Pb, though seldom with some of them. Smaller ones, of up to about 7 meV per atom, also turned up with some of the other elements, most often Mo and W."}, "notes": ["r²SCAN leaves the 4f electron of trivalent Ce at the Fermi level, which can make an insulator a metal. A partly filled 4f shell has several states in r²SCAN, and a calculation can end in one that is up to 0.1 eV per atom above the lowest.", "The dispersion term of r²SCAN+D4 can change abruptly with an atom's number of neighbours. As we scaled measured crystals' cells, this put steps of up to 12 meV per atom in the energies of some with Ni. We didn't check this crystal or its elements' references for such a step. One could make its cell and energy wrong."], "caution": "Some of these results are doubtful; see the notes after them.", "values": {"volume_Å3_per_atom": 24.32, "density_g_per_cm3": 7.9, "formation_energy_eV_per_atom": -0.116, "band_gap_eV": 0.0, "magnetic_order": "antiferromagnetic", "net_spin_moment_μB_per_formula_unit": 0.0, "largest_atomic_spin_moment_μB": 0.86}, "structure": {"cell": {"a": 9.608, "c": 6.085}, "sites": [["Ce", "2b", "1/3", "2/3", 0], ["Ce", "6c", 0.1274, 0.8726, 0.2017], ["Ce", "6c", 0.4588, 0.5412, 0.4899], ["Ni", "6c", 0.1877, 0.8123, 0.7428]], "relaxed_in": "r²SCAN+D4", "starting_structure": "a measured one from the Crystallography Open Database", "before_relaxation": {"space_group": "P6_3mc", "cell": {"a": 9.92, "c": 6.33}, "sites": [["Ce", "2b", "1/3", "2/3", 0], ["Ce", "6c", 0.125, 0.875, 0.2112], ["Ce", "6c", 0.4609, 0.5391, 0.5123], ["Ni", "6c", 0.1882, 0.8118, 0.7608]]}}, "measured": ["Measured at an unlisted temperature: a = 9.920 Å and c = 6.330 Å (Roof et al., Acta Crystallographica 14, 1084, 1961; COD 2310310). The relaxed volume is 9.8% smaller. In the measured cell, the relaxed fractional coordinates put every atom within 0.10 Å of its measured place."], "notes_on_the_results": {"notes": ["Relaxed Ce₇Ni₃: space group P6_3mc, 20 atoms in the primitive cell, 24.32 Å³ per atom, 7.90 g/cm³", "Neighbours: Ce1 has 3 Ni at 2.88 Å and 12 Ce (3 at 3.46, 6 at 3.64 and 3 at 3.74 Å). Ce2 has 4 Ni (2 at 2.77, 1 at 2.97 and 1 at 3.44 Å) and 11 Ce at 3.47 to 3.71 Å. Ce3 has 4 Ni (2 at 2.75 and 2 at 3.42 Å, the nearest two 100° apart) and 11 Ce at 3.34 to 3.74 Å. Ni has 9 Ce (6 at 2.75 to 2.97 and 3 at 3.42 to 3.44 Å).", "DFT ends in this structure both from the starting structure and from a learned potential's guess.", "Formation energy: −0.116 eV per atom, from fcc Ce (space group Fm-3m) and ferromagnetic fcc Ni (space group Fm-3m).", "Magnetism: undecided, since the lowest states are too close to rank with confidence. One has a net moment of 2.4 μB per formula unit, and the results here are for another, which is antiferromagnetic, with no net moment. Spins are opposed in all of the Ce3–Ce3 pairs at 3.34 Å and in all of the Ce1–Ce3 pairs at 3.46 Å. The moments within atomic spheres, whose radii are about 0.4 of each atom's shortest bond and so grow with it, are Ce1 ±0.86, Ce2 ±0.83, Ce3 ±0.71 μB.", "This is the lowest state found from 56 collinear starts. On one structure close to the final one, rougher runs with fewer k-points give the states these energies in meV per Ce, by the share of pairs that are opposed: all of Ce3–Ce3 at 3.30 Å and all of Ce2–Ce3 at 3.44 Å, −12.6; none of Ce3–Ce3 at 3.30 Å and all of Ce2–Ce3 at 3.44 Å, −12.0; this order (all of Ce3–Ce3 at 3.30 Å and none of Ce2–Ce3 at 3.44 Å), −11.6; parallel, 0. With each relaxed and with the full k-points, this state lies 3.3 meV per Ce below parallel spins. The order that is lowest in the list ends 1.6 meV per Ce above this one. The list leaves out further states, from 0.0 up.", "Parallel spins gain 8.2 meV per Ce when they are relaxed from the opposed order's symmetrised structure and larger moments. That shifts atoms by up to 0.21 Å, and the gain includes any tilts or other moves that come with it. The comparison of the orders is with that state.", "This order shifts atoms by up to 0.01 Å, which is averaged out in the structure above.", "Band gap (r²SCAN+D4): none, so it is a metal. The density of states at the Fermi level, averaged over about 0.1 eV, is 1.94 per eV per atom."]}, "run_times": {"this_calculation": ["r²SCAN+D4 single point, with its SCF unconverged, 3 runs (20 atoms, 36 k-points, spin-polarised): 8.0 to 13 min each on 4 vCPUs (AMD EPYC), summing to 33 min.", "r²SCAN+D4 single point, with its SCF unconverged, 15 runs (20 atoms, spin-polarised): from 11 min to 39 min (both of those: 96 k-points, light settings) on 16 vCPUs, summing to 4.4 h.", "r²SCAN+D4 single point, 119 runs (spin-polarised): from 1.9 min to 75 min (both of those: 20 atoms, 96 k-points, light settings) on 16 vCPUs, summing to 32 h.", "r²SCAN+D4 single point, 2 runs (20 atoms, 96 k-points, light settings): 4.3 to 4.5 min each on 4 vCPUs (Intel Xeon).", "r²SCAN+D4 single point, 21 runs (20 atoms, spin-polarised): from 8.7 min (96 k-points, light settings) to 47 min (192 k-points) on 32 vCPUs, summing to 6.5 h.", "r²SCAN+D4 relaxation, with its SCF unconverged, 11 runs (20 atoms, spin-polarised): from 3.8 min (45 k-points) to 11 min (96 k-points) on 16 vCPUs, summing to 74 min.", "r²SCAN+D4 relaxation, 12 runs (20 atoms, spin-polarised): from 11 min (96 k-points, 8 steps) to 2.5 h (112 k-points, 11 steps) on 16 vCPUs, summing to 14 h.", "r²SCAN+D4 relaxation (20 atoms, 96 k-points, spin-polarised, 11 steps): 71 min on 32 vCPUs (AMD EPYC).", "r²SCAN+D4 single point with band energies (20 atoms, 200 k-points, bands at 79 k-points, spin-polarised): 37 min on 16 vCPUs (Intel Xeon).", "Together these used 1079 vCPU-hours."]}}